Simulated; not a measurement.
{"formula": "Rb3La3PuSe8", "space_group": "R-3m", "property": "electric field gradients and quadrupole couplings", "method": {"name": "r²SCAN+rVV10", "program": "dft", "known_error": "In our tests on 74 crystals, none a known magnet or with a U, 83 quadrupole couplings lay typically 10% from the measured ones, but small ones can be far off, and in four salts with nearly degenerate d orbitals Fe's Mössbauer splittings were mostly 1.6 to 3 times too large."}, "notes": ["The gradients are for atoms at rest. Vzz is the tensor's principal value of largest size. A coupling is the size of eQVzz/h, for the isotope's tabulated quadrupole moment Q (Stone, IAEA, INDC(NDS)-0833, 2021). A site's number counts its element's sites in the structure's order.", "Spin–orbit coupling is left out, which can move the gradients at and beside Pu. In our tests it moved some heavy elements' by next to nothing, and Bi's in Bi₂Se₃ by over half.", "The remaining notes are on the crystal's structure and ground state.", "A partly filled 5f shell has several states in r²SCAN, and a calculation can end in one that is up to 0.1 eV per atom above the lowest, with another gap and another ranking of the magnetic orders.", "r²SCAN puts the filled 5f levels of plutonium too high and the empty ones too low, so the real gap may be much wider than r²SCAN's.", "r²SCAN+rVV10 can choose the wrong magnetic order, or give one to a crystal that really has none."], "caution": "Some of these results are doubtful; see the notes after them.", "structure": {"cell": {"a": 8.748, "c": 23.889}, "sites": [["Rb", "9d", 0.5, 0, 0.5], ["La", "9e", 0.5, 0, 0], ["Pu", "3a", 0, 0, 0], ["Se", "6c", 0, 0, 0.265], ["Se", "18h", 0.158, 0.842, 0.0648]], "relaxed_in": "r²SCAN+rVV10", "starting_structure": "a calculated one from the Alexandria database"}, "values": {"sites": {"Rb": {"Vzz_1e21_V_per_m2": -4.0, "asymmetry": 0.14, "isotope": "87Rb", "quadrupole_coupling_size_MHz": 12.9, "highest_NQR_line_MHz": 6.48}, "La": {"Vzz_1e21_V_per_m2": 6.08, "asymmetry": 0.25, "Vzz_axis": "at 73° to its shortest bond (to Se)", "isotope": "139La", "quadrupole_coupling_size_MHz": 30.3, "highest_NQR_line_MHz": 6.45}, "Pu": {"Vzz_1e21_V_per_m2": null}, "Se1": {"Vzz_1e21_V_per_m2": 1.66, "asymmetry": 0.15}, "Se2": {"Vzz_1e21_V_per_m2": 4.45, "asymmetry": 0.34}}}, "ground_state": {"method": "r²SCAN+rVV10", "program": "dft", "energy_above_hull_meV_per_atom": 43, "magnetic_order": "antiferromagnetic", "kind_of_order_is_decided_in_this_method": false}, "notes_on_the_results": {"notes": ["In 10²¹ V/m², Vzz comes out as −16.6 (asymmetry 0.82) at Pu. That isn't given as a value, since the f shell may be partly filled, and this calculation can't be relied on for which of its orbitals are filled.", "The gradients are those of the magnetic state, whose order, uneven filling of the orbitals or slight distortion can give a site a gradient or an asymmetry that the structure's symmetry forbids. Where it makes a site's atoms differ, the largest is given. Vzz runs from +5.87 to +6.08 at La and from +1.96 to +4.45 at Se2. An NQR line leaves out the hyperfine field of that order, which would split it.", "Where the asymmetry is near 1, Vzz's sign and axis say little.", "The remaining notes are on the crystal's structure and ground state.", "The ground state's moments on plutonium are the spins alone, without the orbital moments that spin–orbit coupling brings. The real moments on plutonium, and their order, may be quite different, or they may vanish.", "The magnetic order is undecided, since the lowest states are too close to rank with confidence.", "The gap depends on the order: in r²SCAN+rVV10 and on the same k-points, another state, with a net moment of 4.0 μB per formula unit, has a gap that is 0.11 eV narrower."]}, "run_times": {"this_property": ["r²SCAN+rVV10 single point with electric field gradients (30 atoms, 48 k-points, spin-polarised): 2.0 min on 16 vCPUs (AMD EPYC)."]}}